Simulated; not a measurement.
{"material": "amorphous Hf₇₄Y₂₆ oxynitride with 16% N", "family": "amorphous high-κ oxides", "design": {"base": "Hf", "second": "Y", "second_percent": 26, "third": null, "third_percent": 0, "fourth": null, "fourth_percent": 0, "nitrogen": 16}, "nominal_atomic_percent": {"Hf": 27.09, "N": 10.14, "O": 53.25, "Y": 9.52}, "method": "One cell of this glass, which learned potentials quenched from the melt and DFT then relaxed. One cell's values scatter about the glass's. Springs kept the hot anions from pairing. So fast a quench leaves more disorder than a real glass has, and the composition may really crystallise or unmix. VASP then calculated the cells in r²SCAN+rVV10 at one k-point, without spin. A cell counts as relaxed if no force is over 0.15 eV/Å. A learned potential proposes how the ions follow a strain or a field, and directions in which it slides are pinned. That can leave one cell's modulus a fifth too high. The moduli are Voigt's averages, an upper bound. Neighbours are counted within 1.32 times the cation's usual distance to its three nearest anions, and their means are over the cations. The mean bond length averages each kind of bond's median. The formation energy is from the elements' crystals and molecules, whose runs had their own cutoff and k-meshes, with no correction. The electrons' responses are plain r²SCAN's. The spectrum is of independent electrons on a finer mesh, with the empty bands raised by HSE06's shift. Tauc's line is fitted where α is 30,000 to 200,000 per cm, and no gap is given where it ends well below the cells' lowest transitions. The index is at 633 nm, from ε∞ in a finite field, with that spectrum's dispersion.", "check_against_measurements": {"summary": "Against measurements on dense films and bulk glasses of oxides and oxynitrides, this method's mean error, and its root-mean-square error in a change, were: density 1% low and 5% (45 cases); Young's modulus 18% low and 21% (29 cases); index 1% high and 3% (34 cases); dielectric constant κ 3% low and 37% (76 cases); Tauc gap 13% low and 23% (31 cases, and 1 with no value). Over amorphous materials of all sorts, they were 1% high and 2% for 50 bond lengths, and 1% high and 13% for 53 coordination numbers. No formation energy or thermal conductivity was compared.", "properties": {"density": {"bar": "met", "least_change_taken_as_resolved": "12%"}, "Young's modulus": {"bar": "missed, with an error in a change of 21% (23% among films), against a bar of 11% and 64% for predicting no change", "least_change_taken_as_resolved": "26%"}, "refractive index": {"bar": "missed, with an error in a change of 4.1% among films, against a bar of 3.5% and 19% for predicting no change", "least_change_taken_as_resolved": "7%"}, "dielectric constant κ": {"bar": "missed, with an error in a change of 37% (45% among films), against a bar of 15% and 90% for predicting no change", "least_change_taken_as_resolved": "57%"}, "Tauc gap": {"bar": "missed, with an error in a change of 23%, against a bar of 9% and 39% for predicting no change", "least_change_taken_as_resolved": "26%"}, "mean bond length": {"bar": "missed, with an error in a change of 2.7% among films, against a bar of 2% and 22% for predicting no change", "least_change_taken_as_resolved": "4%"}, "mean coordination number": {"bar": "missed, with an error in a change of 13% (15% among films), against a bar of 10% and 69% for predicting no change", "least_change_taken_as_resolved": "17%"}}}, "atoms_in_the_cell": {"Hf": 27, "N": 10, "O": 54, "Y": 10}, "density_g_per_cm3": 8.423, "youngs_modulus_gpa": 139.452, "mean_coordination": 6.162, "mean_bond_length_angstrom": 2.175, "formation_energy_ev_per_atom": -3.403, "static_dielectric_constant": 21.092, "refractive_index": 2.186, "tauc_gap_ev": 3.79, "bulk_modulus_gpa": 112.614, "shear_modulus_gpa": 53.9, "electronic_dielectric_constant": 4.58, "hse06_gap_between_levels_at_gamma_ev": 4.03, "failures": [], "structure_from_the_learned_potential": {"cubic_cell_side_angstrom": 10.999, "positions_angstrom": {"Hf": [[5.628, 6.632, 1.503], [3.157, 10.805, 3.846], [6.326, 0.525, 5.322], [5.684, 5.938, 4.75], [8.575, 5.217, 2.272], [2.785, 7.583, 2.395], [6.28, 0.237, 8.929], [1.051, 7.839, 5.17], [8.262, 6.157, 9.861], [0.265, 10.561, 1.041], [10.546, 7.562, 2.373], [8.002, 3.709, 7.65], [3.004, 4.505, 0.208], [10.27, 5.935, 7.092], [5.175, 5.406, 8.539], [7.629, 8.5, 7.111], [5.31, 8.239, 9.698], [4.536, 3.107, 2.894], [8.959, 0.627, 7.197], [2.412, 6.539, 7.774], [9.628, 2.976, 4.956], [2.017, 4.463, 4.685], [0.032, 10.839, 4.631], [2.945, 9.559, 0.075], [5.97, 9.896, 1.577], [8.675, 9.568, 10.696], [1.382, 1.499, 6.851]], "N": [[1.148, 5.914, 6.021], [7.896, 10.247, 5.978], [9.579, 7.791, 6.805], [9.059, 6.805, 3.401], [1.878, 0.172, 5.501], [4.318, 8.203, 0.862], [1.316, 8.705, 1.317], [9.452, 4.851, 8.784], [5.48, 1.026, 7.259], [4.528, 10.28, 9.883]], "O": [[1.057, 0.151, 2.921], [8.746, 3.497, 3.283], [6.667, 5.391, 3.204], [2.4, 5.62, 9.559], [10.471, 2.199, 6.778], [5.547, 2.222, 4.586], [6.595, 8.235, 2.481], [10.506, 10.331, 10.159], [6.2, 2.414, 1.998], [1.141, 6.692, 3.441], [8.491, 1.986, 8.739], [4.288, 3.81, 9.607], [3.15, 1.761, 3.47], [3.715, 5.105, 7.155], [7.961, 2.105, 6.102], [5.867, 9.345, 7.957], [1.977, 8.481, 6.865], [2.383, 3.042, 6.135], [9.067, 4.588, 6.078], [4.244, 7.356, 8.17], [6.719, 7.54, 5.538], [10.182, 6.072, 1.037], [10.586, 8.955, 4.213], [2.492, 0.765, 8.279], [10.712, 10.67, 6.867], [7.403, 5.851, 0.705], [1.141, 3.54, 0.087], [6.237, 4.631, 6.727], [4.646, 10.376, 5.159], [2.327, 6.161, 1.082], [5.21, 6.268, 10.406], [9.473, 7.802, 9.931], [8.238, 10.225, 8.692], [0.478, 6.805, 8.465], [9.571, 1.06, 4.128], [8.48, 3.449, 0.645], [10.351, 1.433, 1.138], [1.957, 8.624, 9.607], [9.579, 9.32, 1.587], [6.963, 7.029, 8.571], [4.11, 10.508, 2.066], [5.769, 1.658, 10.156], [0.47, 3.269, 4.189], [6.922, 4.465, 9.212], [2.48, 8.793, 4.08], [6.898, 8.569, 10.892], [4.787, 4.738, 1.436], [4.216, 4.455, 4.613], [2.492, 4.175, 2.754], [3.521, 2.596, 0.976], [7.486, 10.981, 0.575], [1.972, 0.365, 0.268], [4.461, 6.831, 3.383], [6.915, 10.771, 3.271]], "Y": [[3.745, 10.077, 7.239], [0.853, 6.823, 10.62], [1.439, 2.365, 2.075], [0.049, 9.005, 8.342], [6.228, 3.517, 0.119], [4.6, 3.063, 6.382], [10.061, 2.949, 10.394], [8.202, 1.546, 2.171], [3.599, 1.525, 10.078], [8.034, 8.747, 4.018]]}}, "structure_relaxed_by_dft": {"cubic_cell_side_angstrom": 10.979, "positions_angstrom": {"Hf": [[5.645, 6.624, 1.504], [3.145, 10.79, 3.835], [6.327, 0.55, 5.282], [5.68, 5.913, 4.755], [8.568, 5.186, 2.271], [2.81, 7.566, 2.411], [6.288, 0.256, 8.918], [1.043, 7.829, 5.174], [8.24, 6.114, 9.843], [0.249, 10.54, 1.054], [10.554, 7.521, 2.375], [7.967, 3.676, 7.624], [2.993, 4.51, 0.24], [10.242, 5.92, 7.069], [5.151, 5.388, 8.522], [7.596, 8.477, 7.1], [5.286, 8.223, 9.672], [4.533, 3.119, 2.889], [8.927, 0.606, 7.164], [2.399, 6.526, 7.772], [9.6, 2.974, 4.941], [1.989, 4.492, 4.622], [0.035, 10.812, 4.632], [2.94, 9.557, 0.088], [5.952, 9.881, 1.558], [8.662, 9.529, 10.666], [1.347, 1.517, 6.842]], "N": [[1.139, 5.905, 6.018], [7.886, 10.221, 5.942], [9.573, 7.79, 6.785], [9.083, 6.761, 3.427], [1.894, 0.181, 5.506], [4.331, 8.194, 0.86], [1.322, 8.691, 1.336], [9.434, 4.81, 8.76], [5.469, 1.036, 7.246], [4.51, 10.286, 9.857]], "O": [[1.067, 0.139, 2.932], [8.689, 3.468, 3.283], [6.67, 5.377, 3.205], [2.408, 5.611, 9.557], [10.412, 2.214, 6.79], [5.546, 2.258, 4.576], [6.609, 8.232, 2.459], [10.481, 10.334, 10.137], [6.192, 2.415, 1.99], [1.186, 6.646, 3.465], [8.407, 1.934, 8.716], [4.292, 3.809, 9.621], [3.153, 1.771, 3.479], [3.684, 5.068, 7.158], [7.925, 2.086, 6.073], [5.855, 9.34, 7.952], [1.979, 8.462, 6.86], [2.33, 3.053, 6.087], [9.028, 4.572, 6.068], [4.255, 7.316, 8.149], [6.717, 7.513, 5.517], [10.182, 6.021, 1.059], [10.566, 8.933, 4.199], [2.482, 0.821, 8.26], [10.705, 10.675, 6.839], [7.406, 5.84, 0.714], [1.158, 3.494, 0.05], [6.206, 4.618, 6.712], [4.639, 10.389, 5.147], [2.318, 6.177, 1.079], [5.227, 6.259, 10.393], [9.472, 7.758, 9.945], [8.234, 10.165, 8.654], [0.467, 6.783, 8.449], [9.547, 1.047, 4.144], [8.477, 3.452, 0.628], [10.333, 1.438, 1.17], [1.955, 8.595, 9.589], [9.568, 9.28, 1.588], [6.971, 7.019, 8.549], [4.08, 10.481, 2.042], [5.757, 1.66, 10.153], [0.445, 3.287, 4.149], [6.915, 4.464, 9.19], [2.483, 8.778, 4.083], [6.881, 8.552, 10.862], [4.783, 4.741, 1.445], [4.174, 4.47, 4.596], [2.487, 4.176, 2.687], [3.535, 2.59, 0.993], [7.479, 10.958, 0.553], [1.956, 0.376, 0.289], [4.484, 6.835, 3.388], [6.89, 10.772, 3.255]], "Y": [[3.731, 10.113, 7.218], [0.838, 6.813, 10.596], [1.451, 2.336, 2.056], [0.045, 8.987, 8.323], [6.218, 3.516, 0.116], [4.536, 3.051, 6.368], [10.054, 2.903, 10.356], [8.184, 1.54, 2.162], [3.586, 1.55, 10.07], [8.04, 8.721, 4.01]]}}, "run_times": ["melt and quench on the learned potential PET-MAD-S 1.6 (with VASP's single points, to correct its pressure), 6 runs (101 to 104 atoms): 10,019 to 14,697 s each on 4 vCPUs (AMD EPYC).", "r²SCAN+rVV10 relaxation in VASP, 6 runs (101 to 104 atoms): 367 to 913 s each on 16 vCPUs (AMD EPYC, Intel Xeon).", "r²SCAN response to a field in VASP, 4 runs (101 atoms): 1,284 to 2,374 s each on 16 vCPUs (AMD EPYC, Intel Xeon).", "r²SCAN+rVV10 force constants in VASP, 4 runs (101 atoms): 568 to 728 s each on 16 vCPUs (AMD EPYC, Intel Xeon).", "r²SCAN+rVV10 elastic constants in VASP, 6 runs (101 to 104 atoms): 815 to 2,073 s each on 16 vCPUs (AMD EPYC, Intel Xeon).", "HSE06 levels in VASP, 4 runs (101 atoms): 233 to 517 s each on 16 vCPUs (AMD EPYC, Intel Xeon).", "r²SCAN optical spectrum in VASP, 4 runs (101 atoms): 626 to 1,286 s each on 16 vCPUs (AMD EPYC, Intel Xeon)."]}